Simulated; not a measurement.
{"formula": "NH4ZnBP2O8", "space_group": "P-1", "property": "effective masses", "method": {"name": "r²SCAN without spin–orbit coupling or phonons, as the bare bands' conductivity masses, averaged over each edge's carriers at 300 K", "program": "The DFT code and BoltzTraP2 26.3.1", "known_error": "We have no test on bands as narrow as its holes', whose masses depend strongly on the functional, and whose real carriers often hop as small polarons, while in our tests the electrons' masses of 12 semiconductors were 8% off HSE06's."}, "notes": ["A carrier's mass is the harmonic mean over directions.", "The distance to the next band is the least at one k-point, among the states within 0.1 eV of the edge.", "A density-of-states mass gives the effective density of states at 300 K, and can lie under the conductivity mass where a band isn't parabolic.", "Coordinates of k are in the reciprocal axes of the conventional cell.", "The remaining notes are on the crystal's structure and ground state.", "The gap in r²SCAN is typically 20 to 30% too narrow, by our tests."], "structure": {"cell": {"a": 7.424, "b": 7.671, "c": 7.788, "alpha": 61.31, "beta": 77.01, "gamma": 64.89}, "sites": [["N", "2i", 0.2332, 0.3847, 0.2566], ["H", "2i", 0.1043, 0.5047, 0.2644], ["H", "2i", 0.2281, 0.3497, 0.1463], ["H", "2i", 0.2516, 0.248, 0.3861], ["H", "2i", 0.3506, 0.4342, 0.2301], ["Zn", "2i", 0.3076, 0.7479, 0.5458], ["B", "2i", 0.1962, 0.0826, 0.9992], ["P", "2i", 0.0382, 0.089, 0.7004], ["P", "2i", 0.4732, 0.2724, 0.8338], ["O", "2i", 0.0545, 0.084, 0.1661], ["O", "2i", 0.0818, 0.1748, 0.825], ["O", "2i", 0.1099, 0.7164, 0.4498], ["O", "2i", 0.2277, 0.9889, 0.6034], ["O", "2i", 0.2907, 0.2293, 0.9701], ["O", "2i", 0.3396, 0.8678, 0.0353], ["O", "2i", 0.4407, 0.5024, 0.7791], ["O", "2i", 0.4919, 0.2208, 0.6652]], "relaxed_in": "r²SCAN", "starting_structure": "a calculated one from the Materials Project"}, "values": {"electron_mass_mₑ": 0.58, "electron_masses_by_direction_mₑ": {"at 17° from [1−1−1]": 0.55, "at 20° from [1−11]": 0.58, "at 17° from [11−1]": 0.63}, "electron_density_of_states_mass_mₑ": 0.57, "effective_density_of_conduction_states_at_300_K_per_cm3": 1.1e+19, "conduction_bottom_at": "Γ", "distance_to_the_next_conduction_band_eV": 2.1, "hole_mass_mₑ": 13, "hole_masses_by_direction_mₑ": {"at 22° from [11−1]": 10, "at 21° from [1−11]": 12, "at 23° from b": 19}, "hole_density_of_states_mass_mₑ": 9.5, "effective_density_of_valence_states_at_300_K_per_cm3": 7.4e+20, "valence_top_at": "zone-boundary point k = (0, 0, 0.5)", "distance_to_the_next_valence_band_eV": 0.02}, "ground_state": {"method": "r²SCAN", "program": "dft", "energy_above_hull_meV_per_atom": 0, "magnetic_order": "none"}, "run_times": {"this_property": ["r²SCAN single point with band energies, 5 runs (34 atoms, 3×3×3 k-mesh): from 14 s (bands at 184 k-points) to 27 s (bands at 320 k-points) on 16 vCPUs (AMD EPYC), summing to 96 s.", "BoltzTraP2, band interpolation and Boltzmann transport (34 atoms, 7 bands, 511 irreducible k-points): 8 s on 4 vCPUs (AMD EPYC).", "Together these used 26 vCPU-minutes."]}}